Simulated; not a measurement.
{"formula": "BaSc2Te4", "space_group": "Pnma", "property": "point defect", "of": {"defect": "I on Te's site", "site": ["Te", "4c", 0.297, 0.25, 0.8502]}, "method": {"name": "HSE06 supercell at one k-point, with the atoms held where r²SCAN+rVV10 left them after a search in PBEsol, and corrected for its size", "program": "VASP 6.6.1, with our DFT code for the band gap and the permittivities, and pydefect 0.10.1 for the correction"}, "notes": ["Charges from +1 to −1 were calculated, in a supercell of 84 atoms whose images lie 12.9 Å apart. There, at one mean-value k-point, away from Γ, VASP relaxed twelve defect structures with PBEsol, and then, with r²SCAN+rVV10, the best at each charge that the defect held. A relaxation stops, often at its first step in the second functional, once it is predicted to gain under 4 meV more in the first or 8 meV in the second, and that gain is counted. One that runs out of steps may have up to 50 meV left. The size correction (after Kumagai and Oba) uses a static permittivity of 16 to 20 by axis. Of three sites it is on the one that is lowest at a charge of +1, by 0.02 and 0.06 eV in PBEsol. Its other charges were started only there, and on another site its levels may differ. Of the four sites that Te has, only three were calculated.", "Only the nearest neighbours are listed, so longer bonds may be left out.", "A shallow level's depth isn't the hybrid's own, since the model takes its mass and permittivity from the study in r²SCAN.", "The remaining notes are on the crystal's structure and ground state.", "Without spin–orbit coupling, a narrow gap in r²SCAN+rVV10 of a compound of Sb, Te, Hg or Tl can be too wide as well as too narrow.", "With spin–orbit coupling a gap in r²SCAN+rVV10 is usually too narrow, so it needn't be nearer the real one than the gap without."], "caution": "Some of these results are doubtful; see the notes after them.", "structure": {"cell": {"a": 13.349, "b": 4.284, "c": 15.595}, "sites": [["Ba", "4c", 0.2374, 0.25, 0.1718], ["Sc", "4c", 0.0561, 0.25, 0.3904], ["Sc", "4c", 0.0804, 0.25, 0.9035], ["Te", "4c", 0.0882, 0.25, 0.5738], ["Te", "4c", 0.297, 0.25, 0.8502], ["Te", "4c", 0.3781, 0.25, 0.5264], ["Te", "4c", 0.4716, 0.25, 0.2845]], "relaxed_in": "r²SCAN+rVV10", "starting_structure": "a calculated one from the Materials Project"}, "values": {"host_band_gap_eV": 1.04, "stable_charges": [1, 0], "transition_levels": [{"charges": "+1/0", "above_valence_band_eV": 1.02, "below_conduction_band_eV": 0.02, "kind": "shallow donor"}]}, "ground_state": {"method": "r²SCAN+rVV10", "program": "our DFT code", "energy_above_hull_meV_per_atom": 0, "magnetic_order": "none"}, "notes_on_the_results": {"notes": ["VASP then ran HSE06 on two of the defect's structures and on the perfect cell, with the atoms held. Those are the states that were stable in r²SCAN or might become so, and the hybrid hasn't tested any other charge. The valence-band top is the perfect cell's highest level, moved by r²SCAN's step from its k-point to the true top, and the gap of 1.0 eV is HSE06's by our DFT code. These values leave out spin–orbit coupling, which narrows the ground state's gap by 0.22 eV.", "As the Fermi level rises through the gap, the defect's charge goes from +1 to 0. (+1/0) is shallow: no deeper state of its electron was found, and a hydrogen-like model with a calculated band mass of 0.5 free-electron masses binds it by roughly 0.021 eV. No negative state was found to be stable in the gap.", "Counting from the valence-band top, the study from r²SCAN+rVV10's energies, in the same gap, has (+1/0) shallow, about 0.021 eV from the conduction-band bottom by a hydrogen-like model.", "At a charge of +1, it has 3 Sc at 3.13 to 3.20 Å and 2 Ba at 3.62 Å, where Te had 3 Sc at 2.97 to 3.01 Å and 2 Ba at 3.54 Å.", "In HSE06 some of the charge is in a band at a charge of 0, so that state is left out.", "At a charge of −1 the extra electrons spread widely from each of the search's usual starting structures that settled in PBEsol, whose conduction band lies too low. So four distorted starting structures were relaxed again at a k-point where that band lies 0.35 eV higher. None gave a settled structure with those electrons localised in the gap. A DX centre isn't ruled out.", "These further numbers aren't settled. A state at a charge of 0 isn't counted, since some of the charge is in a band. If it is counted, then by HSE06's own states, at +1 and 0, (+1/0) lies 0.16 eV inside the conduction band. The energy of so spread an electron depends on the cell. At its one k-point, the perfect crystal's lowest empty level lies 0.31 eV above the conduction-band bottom, and the electron gains up to 0.05 eV by exchange with itself.", "The remaining notes are on the crystal's structure and ground state.", "The ground state's band edges weren't searched for again with spin–orbit coupling, so its gap with that may be too wide."], "on_the_method": {"known_error": "Twenty donors' levels were 0.13 eV from measured ones on average, but the eight deeper than 0.1 eV were 0.3 off and the worst 1.2."}}, "run_times": {"this_property": ["Our DFT code, r²SCAN single point, 2 runs (28 atoms): 23 s (12 k-points) and 91 s (60 k-points) on 4 vCPUs (Intel Xeon).", "Our DFT code, r²SCAN single point with band energies (28 atoms, 24 k-points, bands at 63 k-points): 4 s on one H100 GPU.", "Our DFT code, r²SCAN single point with band energies (28 atoms, 24 k-points, bands at 4 k-points): 67 s on 4 vCPUs (Intel Xeon Platinum 8375C).", "Our DFT code, HSE06 single point with band energies (28 atoms, 10 k-points, bands at 1 k-point): 4.8 min on 32 vCPUs (AMD EPYC).", "Our DFT code, r²SCAN single point with band energies (28 atoms, 24 k-points, bands at 4 k-points): 16 s on 16 vCPUs (AMD EPYC).", "Our DFT code, r²SCAN DFPT Γ-point phonons, permittivity and Born charges with their ground state (28 atoms, 60 k-points, further k-points of its own for the field's response): 9.6 min on 16 vCPUs (AMD EPYC).", "pydefect, finite-size charge corrections, 12 runs: 2 to 4 s each on 4 vCPUs, summing to 35 s.", "Its runs, timed or not, include those on the perfect crystal, and the semilocal search for the defect's structures."]}}